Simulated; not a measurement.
{"formula": "Mn2TiS4", "space_group": "Imma", "property": "plasma frequency and Fermi velocity", "method": {"name": "r²SCAN", "program": "The DFT code and BoltzTraP2 26.3.1", "known_error": "In our tests on 28 metals, its plasma frequencies missed the measured ones by 13% in the median and were mostly too high, most of all in the magnets Fe and FeSn, at 1.7 and 2.6 times the measured."}, "notes": ["BoltzTraP2 interpolated the bands from 298 irreducible k-points. The sums over the Fermi surface are at 300 K, without spin–orbit coupling. The plasma frequency is Drude's, unscreened. All electrons are taken to have one mean free path λ, which isn't calculated. Correlations that make electrons heavier are left out.", "These are the figures of the magnetic order that is given, and can change much with that order.", "The remaining notes are on the crystal's structure and ground state.", "Without a U, r²SCAN can turn an insulating sulfide or selenide with moments into a metal, as r²SCAN did GaV₄S₈ in our tests, though most such metals had no gap in HSE06 either.", "r²SCAN can give a metal moments that are too large, or that the real one lacks, and can choose the wrong order."], "caution": "Some of these results are doubtful; see the notes after them.", "structure": {"cell": {"a": 7.146, "b": 7.213, "c": 10.526}, "sites": [["Mn", "4a", 0, 0, 0], ["Mn", "4e", 0, 0.25, 0.6155], ["Ti", "4c", 0.25, 0.25, 0.25], ["S", "8h", 0, 0.0156, 0.248], ["S", "8i", 0.2353, 0.25, 0.018]], "relaxed_in": "r²SCAN", "starting_structure": "a calculated one from the Alexandria database"}, "values": {"plasma_frequency_eV": 1.11, "rms_fermi_velocity_1e5_m_per_s": 2.19, "resistivity_times_mean_free_path_1e-16_ohm_m2": 92.4, "lowest_plasma_frequency_eV": 0.77, "highest_plasma_frequency_eV": 1.45, "resistivity_times_mean_free_path_along_best_axis_1e-16_ohm_m2": 55.9, "resistivity_times_mean_free_path_along_worst_axis_1e-16_ohm_m2": 186, "spin_polarisation_of_current_percent": 95}, "ground_state": {"method": "r²SCAN", "program": "dft", "energy_above_hull_meV_per_atom": 37, "magnetic_order": "ferrimagnetic"}, "notes_on_the_results": {"notes": ["The plasma frequency is 1.45 eV along a, 0.98 along b and 0.77 along c, with a root mean square of 1.11.", "The resistivity times λ is 55.9 × 10⁻¹⁶ Ω m² along a, 109 along b and 186 along c, with a harmonic mean of 92.4.", "The mean plasma frequency is 1.09 eV for the spin of the positive moments and 0.17 eV for the spin of the negative moments, which add in squares. In these sums the two spins have 0.19 and 0.00 states per eV and atom. With one relaxation time, the current's spin polarisation is 95%, in favour of the spin of the positive moments.", "In this method it has few carriers, whose number rests on a slight overlap of the bands, so these figures are only rough."]}, "run_times": {"this_property": ["r²SCAN single point with band energies, 5 runs (14 atoms, 7×7×7 k-mesh, spin-polarised): from 23 s (bands at 58 k-points) to 44 s (bands at 320 k-points) on 16 vCPUs (AMD EPYC), summing to 2.8 min.", "BoltzTraP2, band interpolation and Boltzmann transport, 3 runs (14 atoms, 11 bands): from 4 s (58 irreducible k-points) to 5 s (298 irreducible k-points) on 4 vCPUs (AMD EPYC), summing to 13 s.", "Together these used 45 vCPU-minutes."]}}